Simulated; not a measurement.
{"material": "amorphous SiO₂/largely crystalline HfO₂ with an oxide layer of La", "family": "dipole layers between amorphous silica and largely crystalline hafnia", "design": {"dopant": "La", "codopant": null, "share": 50}, "added_cations_1e14_per_cm2": {"La": 7.26}, "method": "Learned potentials made this structure. NEP89 quenched the two films, and PET-MAD relaxed them, and then, with every mass set to 25 u, melted the middle of the stack at 5000 K, held it at 3200 K for 4.5 ps, cooled it to 1400 K in 9 ps and then to 100 K, and relaxed it. r²SCAN at 500 eV (PAW, Γ point, dipole correction) then relaxed it for up to 12 steps, towards 0.12 eV/Å. Atoms tagged 0 stayed where the potentials put them, and those tagged 2 moved as one body. The undoped stacks' and crystalline oxides' values were calculated beforehand in the DFT code, with the same PAW files. A threshold shift is the vacuum step of a blank, which is the same stack with a layer of HfO₂, less this stack's.", "check_against_measurements": "This method missed its check: for six elements, differences between mean shifts were 0.32 V off, where 0.25 was allowed and predicting no change gives 0.44. That supports a large change's direction, and not its size. The other quantities are unchecked.", "limits": "There is no silicon channel, gate metal or fixed charge, and the layer was put at the interface by hand. The potentials have no explicit long-range electrostatics. PET-MAD's energies favour large dipoles more than r²SCAN's do, so it probably exaggerates differences between layers. The slab's free faces can set its gap. The melt's height is fixed by an assumed volume for each oxide, which the added thickness mostly repeats.", "note": "This is one small glass. Its step scatters from glass to glass by 0.6 to 1.2 V, depending on the layer, so only the mean of many is a prediction. A state's shares are as the DFT code divides it among the atoms, and another division would give other shares.", "zero_of_the_shifts": "The blank only adds HfO₂ to HfO₂, which should shift nothing, yet its vacuum step lies 0.26 ± 0.05 V from that of the stack with no layer, for an unknown cause. So the zero of these shifts is unsure by about that much, and those from the blank were mostly more negative than the measured ones.", "threshold_shift_of_all_cells_V": {"mean": -0.573, "standard_error": 0.06, "cells": 127, "mean_from_the_stack_with_no_layer": -0.309}, "r2SCAN": {"vacuum_step_hafnia_less_silica_eV": -1.068, "slab_gap_eV": 4.542, "highest_filled_state_shares": {"O": 0.95, "Si": 0.0, "Hf": 0.05, "La": 0.0}, "lowest_empty_state_shares": {"O": 0.4, "Si": 0.0, "Hf": 0.56, "La": 0.04}, "threshold_shift_V": -0.36, "largest_force_left_eV_per_angstrom": 0.887, "dopants": {"La": {"effective_coordination_number": 5.72, "oxygen_bond_angstrom": 2.462, "share_of_its_oxygens_on_Si": 0.38, "share_of_its_oxygens_on_Hf": 0.66}}, "Si_O_Si_bridges": 44, "oxygens_on_one_Si": 9, "O_O_bonds": 0}, "structure_from_the_learned_potentials": {"cell_angstrom": [10.5, 10.5, 30.0], "elements": "O Si Si Si O O O Si O O O Si Si O Si O Si Si Si O Si O O Si O O O Si Si O O O O O Si O O Si O O Si O O O O Si O O Si O O O O Si O Si O O O Si Si O O Si O O O O O O O O O O O O O O O Hf O O O Hf O O O Hf O O Hf O Hf O O O O Hf O O O Hf O O Hf O O Hf Hf Hf O O O Hf O Hf O O O O O Hf Hf Hf Hf O O O Hf Hf O O Hf O O O Hf Hf Hf O Hf O O O O O O O La La O O La La O O La O O La O O La La", "tags": "00111100000110111001000110100110001110100111110011010100111110001101111012212111111212121221211121122221122121122121221212122111122212221121222111111111111111111111", "positions_angstrom": [[3.377, 3.662, 6.128], [4.443, 4.417, 7.112], [7.016, 6.422, 9.272], [6.127, 1.774, 11.419], [8.52, 7.343, 14.092], [6.808, 10.235, 14.534], [4.053, 10.207, 8.577], [3.452, 9.07, 7.574], [10.32, 10.194, 5.942], [0.429, 7.787, 7.225], [9.6, 4.135, 7.44], [4.308, 8.016, 12.206], [5.1, 9.867, 9.898], [0.727, 4.237, 5.485], [8.117, 0.476, 15.094], [5.971, 2.907, 10.266], [1.343, 8.401, 11.522], [1.226, 7.245, 8.574], [0.24, 4.218, 8.558], [5.577, 2.296, 12.833], [5.361, 7.169, 7.057], [0.87, 9.965, 8.397], [9.397, 2.346, 5.451], [9.195, 7.506, 12.654], [0.678, 1.459, 10.158], [4.699, 8.564, 6.67], [9.487, 10.048, 15.056], [9.644, 3.925, 5.853], [10.428, 0.563, 9.072], [1.65, 9.997, 11.501], [9.239, 10.117, 9.726], [4.219, 6.012, 6.99], [7.773, 5.666, 8.084], [6.551, 6.678, 6.065], [1.151, 1.036, 11.667], [4.601, 8.546, 10.696], [10.064, 4.057, 10.023], [0.819, 9.331, 6.897], [0.013, 9.776, 17.57], [2.749, 7.837, 8.412], [1.814, 3.294, 6.331], [8.123, 7.469, 9.796], [2.278, 2.155, 12.063], [5.081, 0.611, 10.944], [8.372, 1.827, 14.158], [2.611, 3.762, 12.206], [6.019, 4.172, 6.72], [0.948, 5.666, 8.67], [8.121, 9.052, 10.256], [6.72, 9.69, 9.703], [9.992, 1.498, 7.819], [9.392, 6.043, 11.856], [1.41, 1.772, 5.921], [4.975, 4.153, 10.016], [2.364, 9.515, 6.446], [7.235, 5.285, 6.575], [2.68, 7.633, 12.093], [3.818, 4.212, 11.166], [0.841, 7.806, 10.095], [10.102, 4.608, 11.565], [8.891, 1.953, 12.646], [4.112, 3.984, 8.637], [5.928, 7.349, 8.584], [10.37, 1.303, 6.237], [6.072, 5.403, 10.168], [1.203, 4.604, 11.977], [1.483, 3.366, 7.929], [0.278, 8.016, 12.704], [5.018, 6.695, 12.821], [9.208, 3.534, 12.399], [7.729, 1.445, 11.595], [8.346, 4.826, 5.458], [6.887, 6.059, 18.607], [3.269, 5.409, 22.732], [10.268, 0.158, 22.728], [1.484, 1.714, 20.791], [6.768, 7.937, 22.541], [6.894, 0.566, 19.122], [1.487, 9.299, 20.098], [3.267, 8.004, 20.343], [4.905, 2.604, 16.095], [8.888, 9.269, 19.906], [7.882, 0.993, 16.615], [10.269, 3.935, 24.117], [4.318, 9.113, 19.017], [8.517, 2.642, 24.488], [10.151, 1.43, 18.823], [1.518, 1.272, 23.011], [2.819, 7.096, 18.541], [5.018, 7.894, 24.497], [3.269, 3.934, 24.114], [8.175, 3.6, 19.874], [5.02, 1.271, 23.011], [10.315, 6.853, 18.708], [1.555, 6.744, 20.857], [8.558, 1.379, 21.002], [3.267, 2.683, 22.528], [0.891, 0.132, 15.639], [4.96, 1.416, 20.973], [1.522, 5.082, 24.548], [3.268, 0.156, 22.725], [8.519, 6.527, 23.028], [1.518, 2.641, 24.482], [2.998, 1.612, 18.76], [0.229, 4.002, 16.251], [8.519, 10.338, 24.545], [10.269, 5.411, 22.736], [1.615, 5.511, 19.044], [10.268, 9.191, 24.124], [10.28, 8.003, 20.406], [0.102, 4.38, 19.737], [5.019, 2.64, 24.483], [10.261, 2.687, 22.53], [3.22, 8.436, 17.006], [5.019, 5.081, 24.547], [10.06, 2.604, 20.436], [10.26, 7.938, 22.542], [8.516, 7.895, 24.503], [0.517, 2.046, 15.97], [6.767, 2.685, 22.529], [7.88, 8.684, 17.344], [8.518, 1.274, 23.014], [6.767, 2.164, 20.337], [5.021, 6.523, 23.025], [6.77, 3.934, 24.116], [2.398, 10.372, 17.116], [4.893, 6.974, 20.86], [3.124, 4.478, 19.757], [8.68, 5.364, 19.082], [3.269, 9.19, 24.12], [6.771, 5.41, 22.733], [1.52, 10.337, 24.542], [8.631, 10.383, 18.143], [5.018, 10.336, 24.543], [1.516, 7.895, 24.495], [8.52, 5.083, 24.549], [3.444, 2.65, 20.35], [1.382, 0.371, 18.853], [6.769, 9.189, 24.123], [4.736, 9.508, 16.189], [1.519, 6.524, 23.025], [6.77, 0.156, 22.728], [3.266, 7.934, 22.54], [8.671, 6.66, 20.795], [1.783, 4.719, 17.202], [5.388, 3.051, 19.097], [4.578, 9.118, 13.325], [0.329, 5.387, 14.883], [5.014, 0.893, 17.683], [6.685, 8.078, 19.863], [8.4, 8.719, 11.84], [10.287, 1.128, 12.532], [6.105, 7.993, 14.973], [4.366, 0.767, 14.286], [2.181, 0.267, 14.22], [9.234, 4.877, 17.194], [5.07, 4.694, 17.352], [3.203, 4.207, 13.636], [1.494, 8.19, 15.817], [5.666, 4.528, 13.643], [3.947, 6.909, 15.901], [6.192, 5.45, 15.482], [9.7, 7.574, 16.31], [2.237, 6.425, 14.344]]}, "structure_after_r2SCAN": {"cell_angstrom": [10.5, 10.5, 30.0], "elements": "O Si Si Si O O O Si O O O Si Si O Si O Si Si Si O Si O O Si O O O Si Si O O O O O Si O O Si O O Si O O O O Si O O Si O O O O Si O Si O O O Si Si O O Si O O O O O O O O O O O O O O O Hf O O O Hf O O O Hf O O Hf O Hf O O O O Hf O O O Hf O O Hf O O Hf Hf Hf O O O Hf O Hf O O O O O Hf Hf Hf Hf O O O Hf Hf O O Hf O O O Hf Hf Hf O Hf O O O O O O O La La O O La La O O La O O La O O La La", "tags": "00111100000110111001000110100110001110100111110011010100111110001101111012212111111212121221211121122221122121122121221212122111122212221121222111111111111111111111", "positions_angstrom": [[3.377, 3.662, 6.128], [4.443, 4.417, 7.112], [7.006, 6.411, 9.271], [6.013, 1.811, 11.358], [8.342, 7.47, 13.962], [6.475, 10.381, 14.084], [4.053, 10.207, 8.577], [3.452, 9.07, 7.574], [10.32, 10.194, 5.942], [0.429, 7.787, 7.225], [9.6, 4.135, 7.44], [4.166, 7.851, 12.09], [5.05, 9.85, 9.905], [0.727, 4.237, 5.485], [7.678, 0.681, 14.788], [5.811, 2.861, 10.163], [1.265, 8.362, 11.443], [1.226, 7.245, 8.574], [0.24, 4.218, 8.558], [5.429, 2.387, 12.738], [5.361, 7.169, 7.057], [0.87, 9.965, 8.397], [9.397, 2.346, 5.451], [9.094, 7.568, 12.553], [0.59, 1.343, 10.301], [4.699, 8.564, 6.67], [9.071, 10.296, 14.87], [9.644, 3.925, 5.853], [10.428, 0.563, 9.072], [1.628, 9.923, 11.431], [9.165, 10.11, 9.572], [4.219, 6.012, 6.99], [7.773, 5.666, 8.084], [6.551, 6.678, 6.065], [1.092, 0.959, 11.935], [4.569, 8.498, 10.663], [10.003, 4.072, 9.983], [0.819, 9.331, 6.897], [-0.392, 10.14, 17.266], [2.749, 7.837, 8.412], [1.814, 3.294, 6.331], [8.085, 7.495, 9.763], [2.208, 2.262, 11.975], [4.995, 0.543, 11.041], [8.036, 2.065, 13.97], [2.504, 3.863, 12.143], [6.019, 4.172, 6.72], [0.948, 5.666, 8.67], [8.075, 9.088, 10.168], [6.651, 9.725, 9.673], [9.992, 1.498, 7.819], [9.278, 6.119, 11.754], [1.41, 1.772, 5.921], [4.916, 4.193, 10.028], [2.364, 9.515, 6.446], [7.235, 5.285, 6.575], [2.56, 7.443, 11.906], [3.735, 4.316, 11.138], [0.719, 7.801, 10.034], [10.016, 4.691, 11.492], [8.728, 2.08, 12.506], [4.112, 3.984, 8.637], [5.928, 7.349, 8.584], [10.37, 1.303, 6.237], [6.064, 5.386, 10.158], [1.103, 4.72, 11.913], [1.483, 3.366, 7.929], [0.205, 8.02, 12.658], [4.98, 6.668, 12.802], [9.107, 3.64, 12.32], [7.612, 1.522, 11.448], [8.346, 4.826, 5.458], [6.466, 6.47, 18.462], [2.802, 5.799, 22.452], [9.8, 0.548, 22.449], [1.026, 2.068, 20.48], [6.3, 8.326, 22.262], [6.449, 0.952, 18.791], [1.032, 9.698, 19.777], [2.792, 8.397, 20.049], [4.715, 3.324, 15.922], [8.446, 9.656, 19.582], [7.253, 1.207, 16.274], [9.801, 4.325, 23.838], [3.835, 9.479, 18.685], [8.049, 3.031, 24.209], [9.694, 1.816, 18.495], [1.051, 1.662, 22.732], [2.353, 7.451, 18.274], [4.55, 8.284, 24.218], [2.802, 4.324, 23.835], [7.717, 3.941, 19.576], [4.552, 1.661, 22.732], [9.882, 7.215, 18.47], [1.096, 7.144, 20.587], [8.104, 1.73, 20.724], [2.799, 3.073, 22.248], [0.502, 0.409, 15.261], [4.503, 1.745, 20.7], [1.055, 5.472, 24.269], [2.801, 0.546, 22.446], [8.051, 6.917, 22.749], [1.05, 3.031, 24.203], [2.57, 1.992, 18.433], [-0.198, 4.261, 16.021], [8.051, 10.728, 24.266], [9.802, 5.801, 22.456], [1.159, 5.87, 18.809], [9.8, 9.581, 23.844], [9.837, 8.403, 20.139], [-0.354, 4.767, 19.563], [4.551, 3.03, 24.204], [9.793, 3.076, 22.251], [2.875, 8.856, 16.764], [4.551, 5.47, 24.268], [9.604, 2.947, 20.148], [9.792, 8.328, 22.263], [8.048, 8.285, 24.224], [0.118, 2.292, 15.679], [6.3, 3.074, 22.249], [7.491, 8.978, 17.033], [8.05, 1.664, 22.734], [6.313, 2.5, 20.064], [4.553, 6.913, 22.746], [6.302, 4.323, 23.837], [1.976, 10.78, 16.728], [4.421, 7.375, 20.575], [2.665, 4.844, 19.522], [8.264, 5.721, 18.856], [2.801, 9.58, 23.841], [6.303, 5.8, 22.454], [1.052, 10.726, 24.263], [8.19, 10.708, 17.804], [4.55, 10.726, 24.264], [1.048, 8.285, 24.216], [8.053, 5.472, 24.27], [3.005, 2.995, 20.056], [0.94, 0.765, 18.505], [6.301, 9.579, 23.844], [4.343, 9.941, 15.855], [1.051, 6.914, 22.746], [6.302, 0.546, 22.449], [2.799, 8.324, 22.261], [8.23, 7.063, 20.537], [1.316, 5.029, 16.987], [4.902, 3.425, 18.895], [4.122, 8.983, 13.241], [-0.001, 5.597, 14.652], [4.642, 1.428, 17.265], [6.257, 8.488, 19.648], [8.372, 8.818, 11.755], [10.047, 1.17, 12.518], [5.853, 8.126, 14.898], [4.102, 0.688, 13.687], [1.665, 0.667, 13.633], [8.845, 5.18, 16.987], [4.663, 5.302, 17.375], [3.006, 4.339, 13.602], [1.195, 8.557, 15.523], [5.456, 4.457, 13.995], [3.658, 7.24, 15.834], [6.025, 5.874, 15.578], [9.405, 7.888, 16.08], [1.999, 6.522, 14.254]]}, "run_times": ["melt and quench of 2 cells with the learned potential PET-MAD, 64 runs (164 atoms): 2,375 to 5,383 s each on 4 vCPUs (AMD EPYC, Intel Xeon).", "r²SCAN relaxation, 128 runs (164 atoms): 133 to 978 s each on 16 vCPUs (AMD EPYC, Intel Xeon).", "HSE06 single point, 4 runs (164 atoms): 462 to 799 s each on 16 vCPUs (AMD EPYC, Intel Xeon)."]}